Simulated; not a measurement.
{"formula": "Sr6ZrO8", "space_group": "Fm-3m", "property": "surface energy and band edges", "of": {"face": "(2 1 0)", "terminations": ["O, with Sr2ZrO2 at 0.35 Å beneath it as cut", "O, with Sr4O2 at 0.18 Å beneath it as cut"]}, "method": {"name": "r²SCAN on a slab, with HSE06 for the band edges that are marked so", "program": "dft", "known_error": "In our tests on ten faces, ionisation energies were on average 0.4 eV off in HSE06 and 0.8 in r²SCAN, and up to 1.1 and 1.7 too low (MgO), and seven faces' affinities 0.3 and 0.4 eV off on average, and up to 0.9 and 1.2; the surface energy is untested."}, "notes": ["The band edges are the crystal's own, and leave out the face's states in the gap, which either side may hold.", "The cut breaks 15.6 Sr–O (2.54 to 2.57 Å) and 2.6 Zr–O (2.14 Å) bonds per nm², for the two new faces together.", "The slab's two sides differ, so its energy and stress are their means, and any pair of numbers is in the order of the terminations.", "The slab is bare and stoichiometric. A learned potential (PET-OMat) chose its cut and starting positions, from which r²SCAN relaxed it, with its middle held. A reconstruction may have been missed.", "The remaining notes are on the crystal's structure and ground state.", "The gap in r²SCAN is typically 20 to 30% too narrow, by our tests."], "caution": "Some of these results are doubtful; see the notes after them.", "values": {"mean_surface_energy_J_per_m2": 1.04, "ionisation_energy_eV": [4.89, 4.18], "electron_affinity_eV": [0.56, -0.15], "ionisation_energy_hse06_eV": [5.54, 4.83], "electron_affinity_hse06_eV": [0.24, -0.47], "filled_surface_states_above_valence_top_eV": 0.7, "empty_surface_states_below_conduction_bottom_eV": 0.96, "mean_tensile_surface_stress_averaged_over_directions_N_per_m": 0.3, "outer_atoms_move_out_from_slab_middle_A": [{"O": -0.28}, {"O": -0.31}]}, "structure": {"cell": {"a": 10.145}, "sites": [["Sr", "24d", 0, 0.25, 0.25], ["Zr", "4a", 0, 0, 0], ["O", "8c", 0.25, 0.25, 0.25], ["O", "24e", 0.211, 0, 0]], "relaxed_in": "r²SCAN", "starting_structure": "a calculated one from the Alexandria database", "slab": {"atoms": 120, "thickness_A": 18.1, "surface_cell": {"a": 10.15, "b": 12.43, "gamma": 114.1}}}, "ground_state": {"method": "r²SCAN", "program": "dft", "energy_above_hull_meV_per_atom": 19, "magnetic_order": "none"}, "notes_on_the_results": {"notes": ["The lowest of the face's empty states lies only 0.81 eV under the lower of the two vacuum levels. If it's on that side, it may reach well outside the face.", "Another cut of this face gives 1.08 J/m², as the mean of its two sides."]}, "run_times": {"this_property": ["The learned potential PET-OMat, first guess at the structure, which DFT may not use (15 atoms): 10 s on 4 vCPUs (AMD EPYC).", "The learned potential PET-OMat, screening and relaxations of candidate slabs, 2 runs (at most 128 atoms): 43 s (1 face) and 2.0 min (7 faces) on 16 vCPUs (Intel Xeon).", "r²SCAN single point, 10 runs (cell with vacuum): from 10 s (60 atoms, 9 k-points) to 68 s (120 atoms, 4 k-points) on 16 vCPUs (AMD EPYC), summing to 5.8 min.", "r²SCAN single point, 4 runs: from 8 s (15 atoms, 45 k-points) to 33 s (45 atoms, 9 k-points, cell with vacuum) on 4 vCPUs (AMD EPYC), summing to 91 s.", "r²SCAN relaxation in a fixed cell, 6 runs (cell with vacuum): from 21 s (45 atoms, 9 k-points, 6 steps) to 1.8 min (120 atoms, 4 k-points, 6 steps) on 16 vCPUs (AMD EPYC), summing to 5.5 min.", "r²SCAN single point with band energies, 3 runs (bands at 10 k-points, cell with vacuum): from 24 s (60 atoms, 9 k-points) to 4.7 min (120 atoms, 4 k-points) on 16 vCPUs (AMD EPYC), summing to 7.7 min.", "r²SCAN single point with band energies (15 atoms, 3×3×3 k-mesh, bands at 1 k-point): 6 s on 4 vCPUs (AMD EPYC).", "HSE06 single point with band energies (15 atoms, 3×3×3 k-mesh, bands at 1 k-point): 13 s on 16 vCPUs (AMD EPYC).", "HSE06 single point, 3 runs (cell with vacuum): from 6.1 min (45 atoms, 4 k-points) to 18 min (75 atoms, 2 k-points) on 16 vCPUs (AMD EPYC), summing to 41 min.", "Together these used 17 vCPU-hours.", "These runs were for 3 cuts of its faces together."]}}